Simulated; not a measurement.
{"formula": "Sr2AgCuS2F2", "space_group": "P-4m2", "property": "spin–orbit splittings at the band edges", "method": {"name": "r²SCAN with spin–orbit coupling", "program": "dft", "known_error": "In our tests on 11 semiconductors with no atom heavier than tellurium, r²SCAN's split-off energies were typically 5% under the measured ones (in Carrier and Wei, arXiv:cond-mat/0403409), while its gaps are usually too narrow, and its spin splittings have had only one test against measurement (Sakano et al., arXiv:1205.3005)."}, "notes": ["The bands, and so the gap, were made self-consistent with spin–orbit coupling, with no atom moved.", "The remaining notes are on the crystal's structure and ground state.", "r²SCAN puts Cu's and Ag's filled d levels too high, so such a compound's gap is typically 0.6 to 1.1 eV too narrow, and can close."], "structure": {"cell": {"a": 4.007, "c": 8.908}, "sites": [["Ag", "1a", 0, 0, 0], ["Sr", "2g", 0, 0.5, 0.3386], ["Cu", "1b", 0.5, 0.5, 0], ["S", "2g", 0, 0.5, 0.8206], ["F", "1c", 0.5, 0.5, 0.5], ["F", "1d", 0, 0, 0.5]], "relaxed_in": "r²SCAN", "starting_structure": "a calculated one from the Open Quantum Materials Database"}, "values": {"r²SCAN_gap_without_the_coupling_eV": 1.69, "r²SCAN_gap_with_the_coupling_eV": 1.67, "valence_top_at": "Γ", "conduction_bottom_at": "Γ", "valence_spin_splitting_meV": 0, "valence_spin_splitting_coefficient_α_eV_Å": "under 0.05", "conduction_spin_splitting_meV": 0, "conduction_spin_splitting_coefficient_α_eV_Å": "under 0.05"}, "ground_state": {"method": "r²SCAN", "program": "dft", "energy_above_hull_meV_per_atom": 34, "magnetic_order": "none"}, "notes_on_the_results": {"notes": ["Without the coupling, neither edge is a threefold level that lies clear of the other bands, so no split-off energy is given.", "Spins at the valence edge: the band's two branches lie within 1 meV of each other. Near Γ they have no splitting that is linear in k, or one with a coefficient under 0.05 eV Å. The fit gives about 0.014, which is too small to be resolved here.", "Spins at the conduction edge: the band's two branches lie within 1 meV of each other. Near Γ they have no splitting that is linear in k, or one with a coefficient under 0.05 eV Å."]}, "run_times": {"this_property": ["r²SCAN+SOC single point with band energies (8 atoms, 64 k-points, with a search for the band edges over many further k-points): 22 s on 16 vCPUs (AMD EPYC)."]}}